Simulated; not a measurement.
{"molecule": "CuF(hfac)", "what": "How fluoro(hexafluoroacetylacetonato)copper ionises, takes up an electron and breaks into ions, in the gas", "formula": "C5HCuF7O2", "ligands": {"hfac": "hexafluoroacetylacetonato"}, "about": "Each species is calculated as one molecule in vacuum, in its lowest form found. Molecules are chosen to fill series, and some have never been made.", "series": ["The ions of Cu(hfac)X, in the gas", "The ions of CuFX, in the gas", "The ions of CuF₂₋ₙ(hfac)ₙ, in the gas", "Ions by the loss of X from Cu(hfac)X, in the gas", "Ions by the loss of F from CuFX, in the gas", "Ions by the loss of hfac from Cu(hfac)X, in the gas", "Ions by the loss of X from CuFX, in the gas"], "method": {"program": "PySCF 2.15.1, with density fitting. Our own code converges most of its orbitals, by direct minimisation, moves the atoms, and does some of its sums in a faster order.", "structures": "Relaxed in ωB97X-D3(BJ) and def2-TZVP (def2-SVP on C and H past 12 atoms), with core potentials beyond Kr, and with diffuse s and p functions for an anion. Differences of its forces gave the harmonic vibrations. Hirshfeld's charges and spins rest on spherical, spin-restricted Hartree–Fock atoms in their ground configurations, with fractional fillings.", "search": "A neutral's shapes, conformers and spins were searched with the learned potential OrbMol-v2, and then with DFT. Each ion was relaxed in its likely spins, first in def2-SVP, from the neutral's structure, from forms that the potential proposed and, with up to 8 atoms, from stretched and bent ones. It's the lowest form that any start reached, even if its bonds changed. Other isomers weren't searched for, and may lie lower.", "energies": "Differences of single points on those structures, with all electrons and scalar relativity (X2C), in x2c-TZVPPall with diffuse s, p and d functions (on H, x2c-TZVPall with a diffuse s). Each electronic state is the lowest found in ωB97X-D3(BJ), and the other methods start from it. Open shells are unrestricted, and so is a singlet where that was found to lower it. The main method is ωB97M-V, whose VV10 term is added after convergence, and B2GP-PLYP is a double hybrid. Each species has the spin that is lowest in ωB97M-V, unless all three other functionals put another lower. PBE0, and r²SCAN more so, tend to spread a hole or an extra electron too widely, which makes such ions too stable. An anion counts only if it holds its electron, in ωB97M-V and at its own structure, since the energy of one that doesn't depends on the basis.", "shared_terms": "Every method's value includes the same spin–orbit shift, from two-component X2C with Boettger's screening, in a split-valence basis, with 30% exact and 70% non-collinear Slater exchange, whose spin part is scaled where a transition metal's spin would otherwise change. In tests that scaling itself lowered a state by up to 0.14 eV (2% of an ionisation energy), and which states had it isn't recorded. The shift can also miss much of a degenerate level's lowering, which matters most in small radicals of heavy metals. Adiabatic values and thresholds are for 0 K, with the same unscaled zero-point energies. Vertical ones have none. An affinity is positive where the anion lies below the neutral.", "neutrals_whose_search_was_refined_in_PBE0-D3(BJ)_in_dft": ["CuF(hfac)", "Cu(hfac)", "CuF", "hfac"]}, "checks_against_measurements": ["On 24 measured vertical ionisation energies of transition metals' compounds (d⁰ and d¹⁰ halides and oxides, metallocenes and two carbonyls), ωB97M-V is off by a mean of 0.22 eV (2.3%), which passes the limit of 5% that was set beforehand, as do its trends. It had no case like this one, so this counts as unchecked.", "On 23 measured adiabatic ionisation energies of transition metals' compounds (small oxides, carbonyls, Cp compounds and three monofluorides), ωB97M-V is off by a mean of 0.22 eV (2.9%), which passes the limit of 5% that was set beforehand, as do its trends. It had no case like this one, so this counts as unchecked.", "On 36 measured adiabatic electron affinities of transition metals' compounds (mostly oxides and carbonyls, with only two halides), ωB97M-V is off by a mean of 0.20 eV (9.8%), which passes the limit of 12% that was set beforehand, as do its trends. It had no case like this one, so this counts as unchecked.", "On 14 measured vertical detachment energies (two thirds of them of metal halides' closed-shell anions), ωB97M-V is off by a mean of 0.13 eV (2.7%), but that is too few to judge. It gave no value for 1 more. Its mean signed error is -2.0%, and its largest is 0.22 eV. Its differences between related molecules are 17% off, and 5 of the 5 that are clearly not zero have the right sign. The other methods' mean errors are PBE0-D3(BJ) 11.1% on 14, r²SCAN-D4 15.0% on 14, B2GP-PLYP-D3(BJ) 5.4% on 14, CCSD(T) 1.2% on 14.", "On 16 measured thresholds of dissociative ionisation (of halomethanes, three hydrides and three carbonyls), ωB97M-V is off by a mean of 0.25 eV (2.1%), which passes the limit of 3% that was set beforehand, as do its trends. It had no case like this one, so this counts as unchecked.", "Vertical affinities and the other thresholds have no check of their own."], "check_of_the_search": "120 of these molecules, of up to 25 atoms, were drawn at random and calculated again from other starts, with twice the search. Of 63 main-group ones, 59 kept their ionisation energies and adiabatic affinity within 0.05 eV (about 0.5% of an ionisation energy), and in 1 a value changed by over 0.2 eV or only one search found the ion. Of 57 with a transition metal, 54 kept their ionisation energies and adiabatic affinity within 0.05 eV (about 0.5% of an ionisation energy), and in none a value changed by over 0.2 eV or only one search found the ion.", "check_in_a_second_code": "Psi4 1.11 repeated ωB97M-V's single points for 56 small molecules drawn at random, from its own first guess and with no search for the electronic state. Of 99 adiabatic ionisation energies and affinities, 88 agree within 0.02 eV (about 0.2% of an ionisation energy, or 1% of an affinity), and 9 differ by over 0.1 eV. In 8 of those Psi4's total energies are the higher, as they would be if it stopped in a higher state. The median difference is 0.3 meV. ", "doubts": ["Some of these results are doubtful; see the notes after them."], "ionisation": {"vertical_ionisation_energy": {"eV": {"ωB97M-V": 10.55, "PBE0-D3(BJ)": 10.48, "r²SCAN-D4": 10.11, "B2GP-PLYP-D3(BJ)": 10.74}, "agreement": "They agree on its sign, and span 0.63 eV (6% of ωB97M-V's).", "of_which_eV": {"spin–orbit": 0.0}}, "adiabatic_ionisation_energy": {"eV": {"ωB97M-V": 10.1, "PBE0-D3(BJ)": 10.1, "r²SCAN-D4": 10.01, "B2GP-PLYP-D3(BJ)": 10.25}, "agreement": "They agree on its sign, and span 0.24 eV (2% of ωB97M-V's).", "of_which_eV": {"zero-point": -0.04, "spin–orbit": 0.0}}, "the_ion's_relaxation_from_the_neutral's_structure_in_ωB97M-V_eV": -0.41, "the_orbital_that_is_emptied_in_ωB97M-V": {"percent_on": {"C 2p": 54, "O 2p": 39}, "rms_radius_Å": 1.7, "without_that_electron_it_is_a": "triplet"}}, "attachment": {"vertical_electron_affinity": {"eV": {"ωB97M-V": 2.52, "PBE0-D3(BJ)": 2.44, "r²SCAN-D4": 2.57, "B2GP-PLYP-D3(BJ)": 3.21}, "agreement": "They agree on its sign, and span 0.77 eV (31% of ωB97M-V's).", "of_which_eV": {"spin–orbit": -0.01}}, "adiabatic_electron_affinity": {"eV": {"ωB97M-V": 3.12, "PBE0-D3(BJ)": 2.94, "r²SCAN-D4": 2.91, "B2GP-PLYP-D3(BJ)": 3.7}, "agreement": "They agree on its sign, and span 0.79 eV (25% of ωB97M-V's).", "of_which_eV": {"zero-point": 0.06, "spin–orbit": -0.01}}, "anion's_vertical_detachment_energy": {"eV": {"ωB97M-V": 4.02, "PBE0-D3(BJ)": 3.86, "r²SCAN-D4": 3.82, "B2GP-PLYP-D3(BJ)": 4.65}, "agreement": "They agree on its sign, and span 0.83 eV (21% of ωB97M-V's).", "of_which_eV": {"spin–orbit": -0.01}}, "the_ion's_relaxation_from_the_neutral's_structure_in_ωB97M-V_eV": -0.53, "the_extra_electron's_orbital_in_the_relaxed_anion_in_ωB97M-V": {"percent_on": {"Cu 3d": 68, "Cu 4s": 14, "O 2p": 8, "F 2p": 6}, "rms_radius_Å": 1.3, "without_that_electron_it_is_a": "doublet"}}, "breaking": {"a_threshold_is": "The least energy that an electron has to bring, for two parts at rest in their lowest forms. An ion can appear later than that, since no barrier or rate of breaking is calculated, and attachment happens only at the molecule's resonances, which aren't calculated either. A negative threshold means that the step gives out energy. To break a bond into neutrals or an ion pair, an electron usually has to excite the molecule first, which can take several eV more than the energy given. Only the breaks that are listed were calculated, and another, such as one within a ligand or the loss of H2 or HX, may need less.", "breaks": [{"parts": [{"species": "Cu(hfac)", "name": "(hexafluoroacetylacetonato)copper", "spins": {"Cu(hfac)": "singlet", "Cu(hfac)⁺": "doublet", "Cu(hfac)⁻": "doublet"}, "in_ωB97M-V_eV": {"adiabatic ionisation energy": 8.91, "adiabatic electron affinity": 1.5}}, {"species": "F", "name": "fluorine atom", "spins": {"F": "doublet", "F⁺": "triplet", "F⁻": "singlet"}, "in_ωB97M-V_eV": {"adiabatic ionisation energy": 17.43, "adiabatic electron affinity": 3.34}}], "thresholds": [{"bond dissociation energy at 0 K": "CuF(hfac) → Cu(hfac) + F", "eV": {"ωB97M-V": 3.64, "PBE0-D3(BJ)": 3.72, "r²SCAN-D4": 4.07, "B2GP-PLYP-D3(BJ)": 3.09}, "agreement": "They agree on its sign, and span 0.98 eV (27% of ωB97M-V's).", "of_which_eV": {"zero-point": -0.07, "spin–orbit": 0.01}}, {"dissociative ionisation": "e⁻ + CuF(hfac) → Cu(hfac)⁺ + F + 2 e⁻", "eV": {"ωB97M-V": 12.54, "PBE0-D3(BJ)": 12.37, "r²SCAN-D4": 12.45, "B2GP-PLYP-D3(BJ)": 12.69}, "agreement": "They agree on its sign, and span 0.32 eV (3% of ωB97M-V's).", "of_which_eV": {"zero-point": -0.06, "spin–orbit": 0.0}, "dissociation_energy_of_CuF(hfac)⁺_into_these_in_ωB97M-V_eV": 2.44}, {"dissociative ionisation": "e⁻ + CuF(hfac) → Cu(hfac) + F⁺ + 2 e⁻", "eV": {"ωB97M-V": 21.07, "PBE0-D3(BJ)": 21.15, "r²SCAN-D4": 21.6, "B2GP-PLYP-D3(BJ)": 20.46}, "agreement": "They agree on its sign, and span 1.14 eV (5% of ωB97M-V's).", "of_which_eV": {"zero-point": -0.07, "spin–orbit": 0.01}, "dissociation_energy_of_CuF(hfac)⁺_into_these_in_ωB97M-V_eV": 10.96}, {"dissociative attachment": "e⁻ + CuF(hfac) → Cu(hfac)⁻ + F", "eV": {"ωB97M-V": 2.14, "PBE0-D3(BJ)": 2.17, "r²SCAN-D4": 2.35, "B2GP-PLYP-D3(BJ)": 1.63}, "agreement": "They agree on its sign, and span 0.72 eV (34% of ωB97M-V's).", "of_which_eV": {"zero-point": -0.16, "spin–orbit": 0.0}, "dissociation_energy_of_CuF(hfac)⁻_into_these_in_ωB97M-V_eV": 5.25}, {"dissociative attachment": "e⁻ + CuF(hfac) → Cu(hfac) + F⁻", "eV": {"ωB97M-V": 0.3, "PBE0-D3(BJ)": 0.5, "r²SCAN-D4": 0.78, "B2GP-PLYP-D3(BJ)": -0.26}, "agreement": "They disagree on its sign, and span 1.04 eV (347% of ωB97M-V's).", "of_which_eV": {"zero-point": -0.07, "spin–orbit": 0.01}, "dissociation_energy_of_CuF(hfac)⁻_into_these_in_ωB97M-V_eV": 3.42}, {"ion pair": "e⁻ + CuF(hfac) → Cu(hfac)⁺ + F⁻ + e⁻", "eV": {"ωB97M-V": 9.21, "PBE0-D3(BJ)": 9.15, "r²SCAN-D4": 9.16, "B2GP-PLYP-D3(BJ)": 9.34}, "agreement": "They agree on its sign, and span 0.19 eV (2% of ωB97M-V's).", "of_which_eV": {"zero-point": -0.06, "spin–orbit": 0.0}}]}, {"parts": [{"species": "CuF", "name": "copper monofluoride", "spins": {"CuF": "singlet", "CuF⁺": "doublet", "CuF⁻": "doublet"}, "in_ωB97M-V_eV": {"adiabatic ionisation energy": 10.36, "adiabatic electron affinity": 1.19}}, {"species": "hfac", "name": "the neutral radical of the hexafluoroacetylacetonato ligand", "spins": {"hfac": "doublet", "hfac⁺": "singlet", "hfac⁻": "singlet"}, "in_ωB97M-V_eV": {"adiabatic ionisation energy, to hfac⁺ (rearranged)": 9.98, "adiabatic electron affinity": 4.0}, "notes": ["hfac⁺ has 1 new C–O contact at a bonding distance (1.57 Å).", "In the search's def2-SVP, the lowest form with the neutral's bonds is a triplet 0.9 eV higher, which may not be a minimum.", "In ωB97M-V the form found of hfac⁺ lies 0.07 eV above CF3C(O)CHCO and CF3⁺, so it's at best metastable, and a loose complex of those would be lower."]}], "thresholds": [{"bond dissociation energy at 0 K": "CuF(hfac) → CuF + hfac", "eV": {"ωB97M-V": 3.19, "PBE0-D3(BJ)": 3.4, "r²SCAN-D4": 3.7, "B2GP-PLYP-D3(BJ)": 2.91}, "agreement": "They agree on its sign, and span 0.79 eV (25% of ωB97M-V's).", "of_which_eV": {"zero-point": -0.13, "spin–orbit": 0.01}}, {"dissociative ionisation": "e⁻ + CuF(hfac) → CuF⁺ + hfac + 2 e⁻", "eV": {"ωB97M-V": 13.55, "PBE0-D3(BJ)": 13.66, "r²SCAN-D4": 13.98, "B2GP-PLYP-D3(BJ)": 13.87}, "agreement": "They agree on its sign, and span 0.43 eV (3% of ωB97M-V's).", "of_which_eV": {"zero-point": -0.12, "spin–orbit": -0.01}, "dissociation_energy_of_CuF(hfac)⁺_into_these_in_ωB97M-V_eV": 3.45}, {"dissociative ionisation": "e⁻ + CuF(hfac) → CuF + hfac⁺ (rearranged) + 2 e⁻", "eV": {"ωB97M-V": 13.17, "PBE0-D3(BJ)": 13.44, "r²SCAN-D4": 13.77, "B2GP-PLYP-D3(BJ)": 12.88}, "agreement": "They agree on its sign, and span 0.89 eV (7% of ωB97M-V's).", "of_which_eV": {"zero-point": -0.09, "spin–orbit": 0.01}, "dissociation_energy_of_CuF(hfac)⁺_into_these_in_ωB97M-V_eV": 3.07}, {"dissociative attachment": "e⁻ + CuF(hfac) → CuF⁻ + hfac", "eV": {"ωB97M-V": 2.0, "PBE0-D3(BJ)": 2.06, "r²SCAN-D4": 2.18, "B2GP-PLYP-D3(BJ)": 1.66}, "agreement": "They agree on its sign, and span 0.52 eV (26% of ωB97M-V's).", "of_which_eV": {"zero-point": -0.14, "spin–orbit": 0.01}, "dissociation_energy_of_CuF(hfac)⁻_into_these_in_ωB97M-V_eV": 5.11}, {"dissociative attachment": "e⁻ + CuF(hfac) → CuF + hfac⁻", "eV": {"ωB97M-V": -0.81, "PBE0-D3(BJ)": -0.59, "r²SCAN-D4": -0.32, "B2GP-PLYP-D3(BJ)": -1.26}, "agreement": "They agree on its sign, and span 0.94 eV (116% of ωB97M-V's).", "of_which_eV": {"zero-point": -0.12, "spin–orbit": 0.01}, "dissociation_energy_of_CuF(hfac)⁻_into_these_in_ωB97M-V_eV": 2.3}, {"ion pair": "e⁻ + CuF(hfac) → CuF⁺ + hfac⁻ + e⁻", "eV": {"ωB97M-V": 9.55, "PBE0-D3(BJ)": 9.68, "r²SCAN-D4": 9.96, "B2GP-PLYP-D3(BJ)": 9.7}, "agreement": "They agree on its sign, and span 0.41 eV (4% of ωB97M-V's).", "of_which_eV": {"zero-point": -0.11, "spin–orbit": -0.01}}]}], "notes": ["In ωB97M-V the lowest dissociative ionisation here is e⁻ + CuF(hfac) → Cu(hfac)⁺ + F + 2 e⁻, at 12.54 eV. It's the lowest in the other methods too.", "In ωB97M-V the lowest dissociative attachment here is e⁻ + CuF(hfac) → CuF + hfac⁻, at -0.81 eV. It's the lowest in the other methods too."]}, "structures": [{"species": "CuF(hfac)", "spin": "doublet", "⟨S²⟩_in_ωB97M-V": 0.75, "in_ωB97X-D3(BJ)": {"parts": [{"part": "Cu", "count": 1, "Hirshfeld_charge_e": 0.72, "Hirshfeld_spin": 0.74}, {"part": "F", "count": 1, "distances_Å": {"Cu–F": 1.748}, "Hirshfeld_charge_e": -0.42, "Hirshfeld_spin": 0.11}, {"part": "hfac", "count": 1, "distances_Å": {"Cu–O": [1.868, 1.92]}, "Hirshfeld_charge_e": -0.31, "Hirshfeld_spin": 0.15}], "angles_degrees": {"F–Cu–O": [110, 155], "O–Cu–O": [95]}, "zero_point_energy_eV": 1.913, "atoms_Å": "Cu 0.000 0.000 0.000; F -0.965 -0.950 1.105; F 4.479 -0.212 1.078; C 4.171 -0.506 -0.190; F 5.117 0.015 -0.984; F 4.186 -1.835 -0.338; C 2.763 0.046 -0.523; O 1.853 -0.471 0.173; C 2.634 1.031 -1.518; C 1.391 1.566 -1.844; C 1.293 2.647 -2.944; F 2.484 2.914 -3.497; F 0.464 2.235 -3.912; F 0.809 3.781 -2.423; O 0.266 1.277 -1.337; H 3.521 1.380 -2.041"}}, {"species": "CuF(hfac)⁺", "spin": "triplet", "⟨S²⟩_in_ωB97M-V": 2.02, "spins_relaxed": ["singlet", "triplet", "quintet"], "electronic_energies_of_other_low_spins_over_this_one_eV": {"singlet": {"ωB97M-V": 0.02, "PBE0-D3(BJ)": 0.03, "r²SCAN-D4": 0.08, "B2GP-PLYP-D3(BJ)": 0.02, "note": "This is a mixture of spins (⟨S²⟩ is 1.01 in ωB97M-V), so the pure singlet's gap may differ much. It's probably about twice as large."}}, "starts_relaxed": {"by the learned potential": 60, "by DFT": 6}, "in_ωB97X-D3(BJ)": {"parts": [{"part": "Cu", "count": 1, "Hirshfeld_charge_e": 0.82, "Hirshfeld_spin": 0.75}, {"part": "F", "count": 1, "distances_Å": {"Cu–F": 1.709}, "Hirshfeld_charge_e": -0.33, "Hirshfeld_spin": 0.19}, {"part": "hfac", "count": 1, "distances_Å": {"Cu–O": [1.937, 2.012]}, "Hirshfeld_charge_e": 0.51, "Hirshfeld_spin": 1.06}], "angles_degrees": {"F–Cu–O": [105, 164], "O–Cu–O": [90]}, "zero_point_energy_eV": 1.871, "atoms_Å": "Cu 0.000 0.000 0.000; F -0.748 -0.826 1.296; F 4.287 -1.625 0.550; C 4.254 -0.854 -0.513; F 5.106 0.167 -0.381; F 4.569 -1.550 -1.610; C 2.830 -0.262 -0.726; O 1.925 -0.585 0.035; C 2.670 0.660 -1.853; C 1.396 1.297 -2.169; C 1.379 2.256 -3.396; F 2.302 3.198 -3.192; F 1.709 1.538 -4.472; F 0.190 2.798 -3.549; O 0.352 1.122 -1.540; H 3.539 0.884 -2.483"}}, {"species": "CuF(hfac)⁻", "spin": "singlet", "spins_relaxed": ["singlet", "triplet"], "starts_relaxed": {"by the learned potential": 24, "by DFT": 4}, "in_ωB97X-D3(BJ)": {"parts": [{"part": "Cu", "count": 1, "Hirshfeld_charge_e": 0.25}, {"part": "F", "count": 1, "distances_Å": {"Cu–F": 1.821}, "Hirshfeld_charge_e": -0.54}, {"part": "hfac", "count": 1, "distances_Å": {"Cu–O": [1.917, 2.525]}, "Hirshfeld_charge_e": -0.72}], "angles_degrees": {"F–Cu–O": [111, 166], "O–Cu–O": [82]}, "zero_point_energy_eV": 1.849, "atoms_Å": "Cu 0.000 0.000 0.000; F -1.042 -1.020 1.091; F 5.178 -0.112 0.992; C 4.743 -0.512 -0.222; F 5.629 -0.037 -1.128; F 4.828 -1.853 -0.259; C 3.275 -0.038 -0.457; O 2.445 -0.568 0.275; C 3.080 0.954 -1.464; C 1.828 1.487 -1.765; C 1.764 2.573 -2.869; F 2.960 2.854 -3.433; F 0.942 2.194 -3.869; F 1.284 3.732 -2.375; O 0.697 1.242 -1.283; H 3.943 1.313 -2.018"}}], "notes_on_the_results": {"doubts": ["The double hybrid lies 0.64 eV outside the other functionals' range for the vertical electron affinity (and over 0.6 eV for the anion's vertical detachment energy and 1 threshold). Either side may be wrong, as where one determinant describes a species badly.", "The singlet of CuF(hfac)⁺ lies too close to its triplet to be sure of its spin."]}, "run_times": ["ωB97X-D3(BJ) relaxations of a neutral species, with its vibrations, and its single points in four functionals and with spin–orbit coupling, and its ions at that structure, its Hartree–Fock orbitals and its dipole in small fields, in PySCF, 3 runs (14 to 16 atoms): 1,378 to 3,309 s each on 16 vCPUs (AMD EPYC).", "search over the ions' shapes, conformers and spins, with the learned potential OrbMol-v2, 3 runs (14 to 16 atoms): 43 to 116 s each on 4 vCPUs (AMD EPYC, Intel Xeon).", "ωB97X-D3(BJ) relaxations of a cation, with its vibrations, and its single points in four functionals and with spin–orbit coupling, in PySCF, 3 runs (14 to 16 atoms): 1,197 to 6,233 s each on 16 vCPUs (AMD EPYC).", "ωB97X-D3(BJ) relaxations of an anion, with its vibrations, and its single points in four functionals and with spin–orbit coupling, in PySCF, 3 runs (14 to 16 atoms): 806 to 2,726 s each on 16 vCPUs (AMD EPYC, Intel Xeon).", "ωB97X-D3(BJ) relaxations of a neutral species, with its vibrations, and its single points in four functionals and with spin–orbit coupling, and its ions at that structure, its Hartree–Fock orbitals and its dipole in small fields, in PySCF, 2 runs (1 to 2 atoms): 14 to 63 s each on 4 vCPUs (AMD EPYC, Intel Xeon).", "ωB97X-D3(BJ) relaxations of a cation, with its vibrations, and its single points in four functionals and with spin–orbit coupling, in PySCF, 2 runs (1 to 2 atoms): 10 to 90 s each on 4 vCPUs (AMD EPYC).", "ωB97X-D3(BJ) relaxations of an anion, with its vibrations, and its single points in four functionals and with spin–orbit coupling, in PySCF, 2 runs (1 to 2 atoms): 13 to 85 s each on 4 vCPUs (AMD EPYC)."]}